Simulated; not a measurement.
{"material": "A free film of polar orthorhombic (Pca2₁) Hf0.5Zr0.5O2 with (111) faces, 6 layers of cations thick, in a 1×2 cell, at its crystal's own lattice, with 2 × (OH⁻ added on the polarisation's positive face and H⁺ added on its negative one) in the cell, doped with 1 × (2 Y for Hf and 1 O vacancy) in the cell", "series": ["A free film of a compound in the phase polar orthorhombic (Pca2₁) with (111) faces, 6 layers of cations thick, in a 1×2 cell, at its crystal's own lattice, with 2 × (OH⁻ added on the polarisation's positive face and H⁺ added on its negative one) in the cell, doped with 1 × (2 Y for the host's cation and 1 O vacancy) in the cell. What changes is the compound.", "A free film of Hf0.5Zr0.5O2, 6 layers of cations thick, with 8 in each, at its crystal's own lattice, doped with 1 × (2 Y for Hf and 1 O vacancy) in the cell. What changes is the phase and its face.", "A free film of polar orthorhombic (Pca2₁) Hf0.5Zr0.5O2 with (111) faces, 6 layers of cations thick, in a 1×2 cell, at its crystal's own lattice, with 2 × (OH⁻ added on the polarisation's positive face and H⁺ added on its negative one) in the cell, doped with 1 × (a dopant's neutral group) in the cell. What changes is the dopant."], "method": "Plane-wave PAW DFT in VASP 6.6.1, with static nuclei and a 600 eV cutoff, on a neutral periodic film of Zr24Hf22Y2O97H4 with 14 Å of vacuum and a dipole correction. It was cut from the crystal's r²SCAN+rVV10 structure (indexed on a cell of 5.248, 5.039 and 5.061 Å at 90.0°, 90.2° and 90.0°), with a face of 7.142 × 14.551 Å at 60.9°. Hf and Zr fill alternate planes, which cross the film. Energies are on a 1×1 k-mesh that is shifted off Γ. Levels are on a 2×1 one with Γ, which can miss a band's edge, and so are HSE06's energies, as differences from r²SCAN+rVV10's. One-shot HSE06 is HSE06's energy and levels on r²SCAN+rVV10's orbitals, without self-consistency. There is no vibrational energy, substrate or electrode. The cell has 48 cation sites, 8 in each layer, so the dopants aren't dilute. At each depth the learned potential PET-MAD, with an electrostatic term of ours, searched their sites and surroundings, from the undoped film's r²SCAN+rVV10 structure. The dopants stay in the named layers of cations, or for an anion beside them, and anything that only balances their charge may lie about a layer further. The middle is only 2 layers under a face's, so it isn't the bulk. It is both central layers, which dopants may share, so the sign of the vacuum's step there can depend on which the search took. The faces' water and hydroxyls start as in the undoped film. Their protons may move, and their O may be replaced or taken, but they weren't otherwise searched again. A vacancy is the undoped film's site that ends empty, so one at an adsorbed water's or hydroxyl's place means that this has filled the vacancy in the lattice. A dopant may also take a Zr's place, and that Zr then takes a nearby Hf's in its layer. r²SCAN+rVV10 relaxed the lowest few, with every atom free and steps from PET-MAD, and the other functionals' values are single points on the lowest that keeps the phase, or failing that the lowest. For the solution energy the undoped film takes up 2 cations of bixbyite Y2O3 and gives off 2 cations of monoclinic HfO2. By our own mark, a doped film keeps its phase if the bonds of the half of its cations that lie furthest from the dopants are, as vectors, within 0.16 Å of the undoped film's on average.", "known_errors": ["r²SCAN+rVV10's segregation energies, against 4 estimated from annealed surfaces (Y in ZrO2 and Al2O3, Ca in MgO and Mg in Al2O3): 143% off on average (our mark is 50%), and 3 are too large in size; 4 of 4 have the right sign. This missed our marks. Their trends across dopants, and the solution energies, are unchecked.", "The crystals' ionisation energies in HSE06, one-shot or self-consistent, against 9 from photoemission on oxides and GaN: 7% off on average (our mark is 10%), and 3 are too large in size; the changes between them are 71% off (mark 50%), and 24 of 27 go the right way. This missed our marks.", "A search with twice the effort, from another seed, found a lower form, by over 0.05 eV a cell, in 3 of 35 of the dopants' depths that keep their phase. The largest gain was 1.05 eV a cell, or 70% of their mean solution energy.", "With hydrogen on the faces, the levels depend on which of several nearly tied arrangements is lowest. In 33 of our first 94 watered films with several forms, those within 0.1 eV of each other differed by over 0.5 eV in the vacuum's step, and by up to 1.9 eV, or 30% of an ionisation energy.", "In PBEsol, Quantum ESPRESSO's energies for each area differ from VASP's by 1.1% on average, in 82 of our bare films.", "On average over the 306 of our bare Hf0.5Zr0.5O2 films that had both, one-shot HSE06 differs from self-consistent HSE06 by 0.2% in the energy for each area, +0.05 eV (+0.6%) in the ionisation energy and +0.13 eV (+2.4%) in the gap.", "A dopant's own empty level may be further off. One-shot gaps are wider than self-consistent ones by 10% in TiO2, 32% in CeO2, and within 5% of them in our other compounds that had both.", "A doped film often has several nearly tied forms, and which is lowest can change the vacuum's step by 1 eV, or as much as its whole size."], "doubts": ["Some of these results are doubtful; see the notes after them."], "thickness_at_the_crystal's_density_nm": 1.77, "the_polarisation's_positive_face": "bottom", "segregation_energy_eV_per_Y": {"about": "The film's energy with the dopants there, over that with them in its middle.", "in the top layer": {"r²SCAN+rVV10": -1.438, "r²SCAN": -1.36, "PBEsol": -1.234, "LDA": -1.286, "one-shot HSE06": -1.302, "methods_agree_on_the_sign": "yes"}, "in the bottom layer": {"r²SCAN+rVV10": -1.753, "r²SCAN": -1.692, "PBEsol": -1.611, "LDA": -1.728, "one-shot HSE06": -1.744, "methods_agree_on_the_sign": "yes"}}, "about_the_edges": "Against the vacuum beside each face. The film's own edges are its last filled and first empty levels, wherever in the film they lie.", "the_undoped_film's_own_edges_eV": {"r²SCAN+rVV10": {"top": {"ionisation_energy": 5.94, "electron_affinity": 1.88}, "bottom": {"ionisation_energy": 6.58, "electron_affinity": 2.53}, "gap": 4.06}, "one-shot HSE06": {"top": {"ionisation_energy": 6.71, "electron_affinity": 1.41}, "bottom": {"ionisation_energy": 7.35, "electron_affinity": 2.05}, "gap": 5.3}}, "about_the_sites": "Coordinations are Hoppe's effective ones, with their weighted bond lengths, and charges are Bader's. A vacancy's place is the undoped film's O site that is left over when the others are paired with the doped film's anions. Those often move so that two or more sites share the vacancy, and another of them, a few Å away, could then as well have been given.", "with_the_dopants": {"in the top layer": {"search": "PET-MAD relaxed 1333 starts, of which 0 left the phase, and r²SCAN+rVV10 relaxed 5. Of PET-MAD's starts, 10 came from the forms that like dopants or hosts take. The others ended +0.03, +0.22, +0.34 and +0.37 eV from this one.", "r²SCAN+rVV10_change_in_the_bonds_far_from_them_A": 0.0, "that_change_in_each_layer_from_the_top_A": [0.47, 0.12, 0.02, 0.01, 0.0, 0.0], "solution_energy_eV_per_Y": {"r²SCAN+rVV10": -0.756, "r²SCAN": -0.715, "PBEsol": -0.658, "LDA": -0.716, "one-shot HSE06": -0.693, "methods_agree_on_the_sign": "yes"}, "change_from_the_undoped_film_in_the_top's_vacuum_over_the_bottom's_eV": {"r²SCAN+rVV10": -0.52, "r²SCAN": -0.52, "PBEsol": -0.49, "LDA": -0.5}, "the_film's_own_edges_eV": {"r²SCAN+rVV10": {"top": {"ionisation_energy": 5.42, "electron_affinity": 1.51}, "bottom": {"ionisation_energy": 6.58, "electron_affinity": 2.67}, "gap": 3.92}, "one-shot HSE06": {"top": {"ionisation_energy": 6.19, "electron_affinity": 1.03}, "bottom": {"ionisation_energy": 7.35, "electron_affinity": 2.19}, "gap": 5.16}}, "r²SCAN+rVV10_sites": [{"what": "Y", "depth_under_the_top_layer_A": 0.05, "coordination": 6.7, "bond_A": 2.307, "bader_charge_e": 2.26}, {"what": "Y", "depth_under_the_top_layer_A": -0.15, "distances_to_those_before_A": [3.95], "coordination": 6.0, "bond_A": 2.33, "bader_charge_e": 2.26}, {"what": "O vacancy", "depth_under_the_top_layer_A": -0.2, "distances_to_those_before_A": [4.19, 6.01]}]}, "in the middle": {"search": "PET-MAD relaxed 1052 starts, of which 0 left the phase, and r²SCAN+rVV10 relaxed 3. Of PET-MAD's starts, 4 came from the forms that like dopants or hosts take. The others ended +0.05 and +0.13 eV from this one.", "r²SCAN+rVV10_change_in_the_bonds_far_from_them_A": 0.02, "that_change_in_each_layer_from_the_top_A": [0.02, 0.05, 0.19, 0.16, 0.04, 0.02], "solution_energy_eV_per_Y": {"r²SCAN+rVV10": 0.682, "r²SCAN": 0.646, "PBEsol": 0.576, "LDA": 0.57, "one-shot HSE06": 0.609, "methods_agree_on_the_sign": "yes"}, "change_from_the_undoped_film_in_the_top's_vacuum_over_the_bottom's_eV": {"r²SCAN+rVV10": -0.07, "r²SCAN": -0.07, "PBEsol": -0.07, "LDA": -0.07}, "the_film's_own_edges_eV": {"r²SCAN+rVV10": {"top": {"ionisation_energy": 5.84, "electron_affinity": 2.3}, "bottom": {"ionisation_energy": 6.55, "electron_affinity": 3.01}, "gap": 3.54}, "one-shot HSE06": {"top": {"ionisation_energy": 6.6, "electron_affinity": 1.87}, "bottom": {"ionisation_energy": 7.32, "electron_affinity": 2.58}, "gap": 4.74}}, "r²SCAN+rVV10_sites": [{"what": "Y", "depth_under_the_top_layer_A": 5.86, "coordination": 6.0, "bond_A": 2.249, "bader_charge_e": 2.22}, {"what": "Y", "depth_under_the_top_layer_A": 8.74, "distances_to_those_before_A": [6.39], "coordination": 6.8, "bond_A": 2.298, "bader_charge_e": 2.25}, {"what": "O vacancy", "depth_under_the_top_layer_A": 6.9, "distances_to_those_before_A": [2.1, 4.29]}]}, "in the bottom layer": {"search": "PET-MAD relaxed 1331 starts, of which 0 left the phase, and r²SCAN+rVV10 relaxed 6. Of PET-MAD's starts, 6 came from the forms that like dopants or hosts take. The others ended +0.20, +0.25, +0.33, +0.33 and +0.34 eV from this one.", "r²SCAN+rVV10_change_in_the_bonds_far_from_them_A": 0.0, "that_change_in_each_layer_from_the_top_A": [0.0, 0.0, 0.0, 0.02, 0.07, 0.37], "solution_energy_eV_per_Y": {"r²SCAN+rVV10": -1.07, "r²SCAN": -1.046, "PBEsol": -1.035, "LDA": -1.158, "one-shot HSE06": -1.134, "methods_agree_on_the_sign": "yes"}, "change_from_the_undoped_film_in_the_top's_vacuum_over_the_bottom's_eV": {"r²SCAN+rVV10": 0.23, "r²SCAN": 0.23, "PBEsol": 0.23, "LDA": 0.24}, "the_film's_own_edges_eV": {"r²SCAN+rVV10": {"top": {"ionisation_energy": 6.28, "electron_affinity": 1.89}, "bottom": {"ionisation_energy": 6.69, "electron_affinity": 2.3}, "gap": 4.4}, "one-shot HSE06": {"top": {"ionisation_energy": 7.03, "electron_affinity": 1.41}, "bottom": {"ionisation_energy": 7.44, "electron_affinity": 1.82}, "gap": 5.62}}, "r²SCAN+rVV10_sites": [{"what": "Y", "depth_under_the_top_layer_A": 14.84, "coordination": 6.0, "bond_A": 2.316, "bader_charge_e": 2.27}, {"what": "Y", "depth_under_the_top_layer_A": 14.83, "distances_to_those_before_A": [7.26], "coordination": 5.9, "bond_A": 2.302, "bader_charge_e": 2.27}, {"what": "O vacancy", "depth_under_the_top_layer_A": 16.12, "distances_to_those_before_A": [3.48, 4.57]}]}}, "r²SCAN+rVV10_structure_with_the_dopants_in_the_bottom_layer": {"cell_A": [[7.142, 0.0, 0.0], [7.083, 12.71, 0.0], [0.0, 0.0, 33.3]], "fractional_positions": {"H": "0.6281 0.8156 0.7902; 0.6281 0.3156 0.7902; 0.2602 0.9685 0.2394; 0.5584 0.8659 0.2098", "O": "0.5856 0.2923 0.7667; 0.5856 0.7923 0.7667; 0.0787 0.1448 0.7559; 0.0787 0.6448 0.7558; 0.6511 0.0904 0.7494; 0.6511 0.5904 0.7494; 0.1382 0.8264 0.7474; 0.1381 0.3264 0.7474; 0.4805 0.9812 0.7344; 0.4805 0.4812 0.7344; 0.0139 0.0018 0.7112; 0.0139 0.5018 0.7112; 0.4743 0.2503 0.7010; 0.4743 0.7502 0.7009; 0.8479 0.2958 0.6992; 0.8478 0.7959 0.6992; 0.2715 0.1367 0.6761; 0.2715 0.6367 0.6761; 0.7407 0.9857 0.6668; 0.7407 0.4857 0.6668; 0.3297 0.9309 0.6636; 0.3296 0.4309 0.6636; 0.8180 0.1553 0.6597; 0.8180 0.6553 0.6597; 0.1415 0.8292 0.6441; 0.1415 0.3292 0.6441; 0.6736 0.3399 0.6224; 0.6735 0.8399 0.6224; 0.1368 0.0895 0.6133; 0.1367 0.5895 0.6132; 0.5180 0.1347 0.6100; 0.5176 0.6348 0.6100; 0.9261 0.9783 0.5870; 0.9259 0.4784 0.5870; 0.3941 0.3310 0.5791; 0.3941 0.8309 0.5790; 0.9904 0.7721 0.5758; 0.9904 0.2721 0.5757; 0.4776 0.9973 0.5708; 0.4775 0.4974 0.5708; 0.8008 0.6705 0.5557; 0.8008 0.1705 0.5556; 0.3348 0.1808 0.5341; 0.3346 0.6808 0.5339; 0.7949 0.4294 0.5242; 0.7951 0.9292 0.5242; 0.1734 0.4783 0.5214; 0.1730 0.9782 0.5214; 0.5825 0.3190 0.4990; 0.5820 0.8190 0.4988; 0.0525 0.1735 0.4908; 0.0511 0.6744 0.4907; 0.6515 0.1126 0.4872; 0.6513 0.6130 0.4871; 0.1378 0.3390 0.4823; 0.1369 0.8391 0.4822; 0.4604 0.0120 0.4675; 0.4603 0.5122 0.4671; 0.9948 0.5234 0.4455; 0.9939 0.0228 0.4454; 0.4561 0.2699 0.4358; 0.4545 0.7705 0.4355; 0.8311 0.3199 0.4336; 0.8271 0.8210 0.4328; 0.2447 0.1586 0.4108; 0.2384 0.6607 0.4107; 0.7137 0.5143 0.4021; 0.7132 0.0133 0.4015; 0.3122 0.4546 0.3981; 0.3115 0.9552 0.3979; 0.7970 0.1806 0.3936; 0.7956 0.6814 0.3933; 0.1228 0.3541 0.3804; 0.1198 0.8544 0.3798; 0.6571 0.3640 0.3569; 0.6520 0.8645 0.3547; 0.1122 0.6130 0.3468; 0.1139 0.1130 0.3467; 0.4862 0.6623 0.3454; 0.4876 0.1610 0.3451; 0.9155 0.5008 0.3218; 0.9146 0.0023 0.3210; 0.9849 0.2925 0.3145; 0.9799 0.7938 0.3128; 0.3804 0.8467 0.3106; 0.3964 0.3418 0.3102; 0.4538 0.5197 0.3057; 0.4492 0.0220 0.3029; 0.7987 0.7005 0.2766; 0.7908 0.2108 0.2728; 0.2737 0.2127 0.2600; 0.2724 0.7073 0.2600; 0.7930 0.4341 0.2577; 0.7994 0.9359 0.2562; 0.1485 0.4988 0.2550; 0.1174 0.0129 0.2531; 0.4871 0.8731 0.2350", "Hf": "0.3253 0.1582 0.7329; 0.3253 0.6582 0.7329; 0.3284 0.8944 0.7259; 0.3284 0.3944 0.7259; 0.0072 0.9967 0.6433; 0.0072 0.4968 0.6432; 0.9909 0.2411 0.6417; 0.9908 0.7411 0.6416; 0.6674 0.3363 0.5552; 0.6673 0.8363 0.5551; 0.6553 0.0802 0.5517; 0.6549 0.5805 0.5516; 0.3274 0.1778 0.4670; 0.3263 0.6784 0.4668; 0.3150 0.4219 0.4632; 0.3141 0.9222 0.4631; 0.9863 0.5202 0.3783; 0.9856 0.0193 0.3778; 0.9805 0.2624 0.3769; 0.9732 0.7645 0.3751; 0.6691 0.3618 0.2939; 0.6549 0.8618 0.2877", "Zr": "0.8178 0.1675 0.7263; 0.8178 0.6675 0.7263; 0.8141 0.9325 0.7249; 0.8141 0.4325 0.7249; 0.4867 0.2651 0.6380; 0.4866 0.7652 0.6380; 0.4735 0.0114 0.6345; 0.4734 0.5115 0.6344; 0.1431 0.1085 0.5494; 0.1428 0.6088 0.5494; 0.1341 0.3526 0.5465; 0.1339 0.8526 0.5464; 0.8045 0.4504 0.4610; 0.8037 0.9498 0.4607; 0.7927 0.1940 0.4580; 0.7919 0.6949 0.4577; 0.4614 0.2907 0.3719; 0.4604 0.7927 0.3715; 0.4515 0.5383 0.3696; 0.4556 0.0349 0.3679; 0.1253 0.1380 0.2851; 0.1271 0.6264 0.2842; 0.1056 0.8731 0.2803; 0.1082 0.3836 0.2795", "Y": "0.6226 0.6099 0.2823; 0.6312 0.1089 0.2818"}}, "notes_on_the_results": {"doubts": ["With the host's own atoms put back, the film with the dopants in the top layer relaxes in PET-MAD to 0.32 eV over the undoped film, so its values probably include a lasting rearrangement of the host or its protons.", "With the host's own atoms put back, the film with the dopants in the bottom layer relaxes in PET-MAD to 0.60 eV over the undoped film, so its values probably include a lasting rearrangement of the host or its protons."]}, "run_times": ["a crystal's r²SCAN+rVV10 relaxation in VASP, with steps from PET-MAD, 2 runs (12 atoms): 281 to 473 s each on 16 vCPUs (AMD EPYC, Intel Xeon).", "a search of the faces with the learned potential PET-MAD, 4 runs (72 to 150 atoms): 229 to 759 s each on 16 vCPUs (AMD EPYC, Intel Xeon).", "a film's r²SCAN+rVV10 relaxation in VASP, with steps from PET-MAD, 19 runs (149 to 150 atoms): 1,113 to 2,916 s each on 32 vCPUs (AMD EPYC, Intel Xeon).", "a search of the dopants' sites with the learned potential PET-MAD, 16 runs (149 atoms): 492 to 1,997 s each on 32 vCPUs (AMD EPYC, Intel Xeon).", "a search of the dopants' sites with the learned potential PET-MAD, 8 runs (149 atoms): 49 to 270 s each on 8 vCPUs (AMD EPYC, Intel Xeon).", "a film's single points in VASP, in r²SCAN+rVV10, r²SCAN, PBEsol and the LDA, with Bader's charges by critic2, 4 runs (149 to 150 atoms): 2,989 to 4,998 s each on 32 vCPUs (AMD EPYC).", "a film's one-shot HSE06 single point in VASP, after one in r²SCAN+rVV10, 4 runs (149 to 150 atoms): 3,266 to 5,389 s each on 32 vCPUs (AMD EPYC, Intel Xeon).", "a crystal's single points in VASP, in r²SCAN+rVV10, r²SCAN, PBEsol and the LDA, with Bader's charges by critic2 (24 atoms): 515 s on 8 vCPUs (AMD EPYC).", "a crystal's one-shot HSE06 single point in VASP, after one in r²SCAN+rVV10, 2 runs (24 to 40 atoms): 359 to 751 s each on 16 vCPUs (AMD EPYC).", "a crystal's r²SCAN+rVV10 relaxation in VASP, with steps from PET-MAD (40 atoms): 1,171 s on 32 vCPUs (AMD EPYC).", "a crystal's single points in VASP, in r²SCAN+rVV10, r²SCAN, PBEsol and the LDA, with Bader's charges by critic2 (40 atoms): 1,337 s on 32 vCPUs (AMD EPYC).", "a crystal's single points in VASP, in r²SCAN+rVV10, r²SCAN, PBEsol and the LDA, with Bader's charges by critic2 (12 atoms): 176 s on 16 vCPUs (AMD EPYC).", "a crystal's one-shot HSE06 single point in VASP, after one in r²SCAN+rVV10 (12 atoms): 135 s on 8 vCPUs (AMD EPYC)."]}